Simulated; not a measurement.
{"formula": "CaTiTeO6", "space_group": "P312", "property": "Seebeck coefficient against doping and temperature", "of": {"carriers": "holes"}, "method": {"name": "Boltzmann equation at a constant relaxation time, on r²SCAN's bands with spin–orbit coupling", "program": "The DFT code and BoltzTraP2 26.3.1", "known_error": "In our only tests with gaps over 1 eV in r²SCAN, on three oxides and TiCoSb, whose gaps reach 2.2 eV, it fell short of all 14 measured coefficients, typically by a third."}, "notes": ["BoltzTraP2 interpolated the bands from 61 k-points that symmetry leaves distinct, and misses further points near the edges by about 1 meV.", "Each mass is that of one parabolic band with as many holes and the same conductivity or Seebeck coefficient.", "The values without an axis are for grains of all orientations side by side.", "While one sign of carrier conducts, the coefficient depends on how the relaxation time changes with energy, and not on its length. The second set of values has scattering in proportion to the density of states, which in doped crystals missed measurements by more, nearly always falling short, and sometimes had the wrong sign.", "Doping only moves the Fermi level in the static crystal's bands, which is crude at 10²¹ per cm³. Phonon drag and polarons are left out, and whether the crystal can be so doped or so heated isn't calculated.", "The remaining notes are on the crystal's structure and ground state.", "In a wide-gap oxide of Ti, V, Nb, Ta, Mo or W, the gap in r²SCAN is typically 0 to 15% below the measured edge of absorption, by our tests."], "caution": "Some of these results are doubtful; see the notes after them.", "structure": {"cell": {"a": 5.16, "c": 5.007}, "sites": [["Ca", "1a", 0, 0, 0], ["Ti", "1d", "1/3", "2/3", 0.5], ["Te", "1f", "2/3", "1/3", 0.5], ["O", "6l", 0.3758, 0.0061, 0.7131]], "relaxed_in": "r²SCAN", "starting_structure": "a calculated one, made by putting other elements into a structure from the Materials Project or the Crystallography Open Database and relaxing it with the learned potential PET-OMat"}, "values": {"net_doping_per_cm3": [1e+18, 1e+19, 1e+20, 1e+21], "seebeck_coefficient_microvolt_per_K": {"300 K": [788, 590, 392, 195], "600 K": [841, 642, 444, 245], "900 K": [872, 674, 475, 277]}, "seebeck_coefficient_with_scattering_by_density_of_states_microvolt_per_K": {"300 K": [762, 564, 366, 176], "600 K": [831, 633, 434, 238], "900 K": [868, 670, 472, 274]}, "seebeck_coefficient_by_axis_microvolt_per_K": {"a": {"300 K": [788, 589, 391, 194], "600 K": [844, 645, 447, 249], "900 K": [880, 682, 484, 286]}, "c": {"300 K": [789, 590, 392, 196], "600 K": [838, 639, 441, 242], "900 K": [863, 665, 467, 267]}}, "conductivity_over_relaxation_time_1e18_per_ohm_m_s": {"300 K": [0.0043, 0.043, 0.43, 4.1], "600 K": [0.0033, 0.033, 0.33, 3.1], "900 K": [0.0026, 0.026, 0.26, 2.5]}, "conductivity_over_relaxation_time_by_axis_1e18_per_ohm_m_s": {"a": {"300 K": [0.0033, 0.033, 0.32, 3.1], "600 K": [0.0025, 0.025, 0.25, 2.4], "900 K": [0.0021, 0.021, 0.21, 2.0]}, "c": {"300 K": [0.0064, 0.064, 0.63, 6.0], "600 K": [0.0048, 0.048, 0.48, 4.6], "900 K": [0.0038, 0.038, 0.38, 3.6]}}, "fermi_level_below_the_valence_band_top_eV": {"300 K": [-0.18, -0.12, -0.06, 0.0], "600 K": [-0.41, -0.29, -0.17, -0.05], "900 K": [-0.66, -0.48, -0.3, -0.12]}, "conductivity_mass_in_electron_masses": {"300 K": [6.6, 6.6, 6.6, 6.9], "600 K": [8.6, 8.6, 8.7, 9.0], "900 K": [11, 11, 11, 11]}, "seebeck_mass_in_electron_masses": {"300 K": [9.8, 9.8, 9.7, 9.2], "600 K": [7.4, 7.4, 7.3, 7.0], "900 K": [6.3, 6.3, 6.2, 6.1]}, "highest_power_factor_over_relaxation_time_1e10_W_per_m_K2_s": {"300 K": 15, "600 K": 19, "900 K": 19}, "doping_at_that_power_factor_per_cm3": {"300 K": 1e+21, "600 K": 1e+21, "900 K": 1e+21}, "seebeck_coefficient_at_that_power_factor_microvolt_per_K": {"300 K": 195, "600 K": 245, "900 K": 277}, "gap_of_these_bands_eV": 3.09}, "ground_state": {"method": "r²SCAN", "program": "dft", "energy_above_hull_meV_per_atom": 0, "magnetic_order": "none"}, "notes_on_the_results": {"notes": ["The holes are so heavy that they may hop rather than move in bands, which the calculation assumes.", "The bands have a gap of 3.09 eV, against a gap of 3.08 eV without spin–orbit coupling.", "Within 0.3 eV of their top, the valence bands have maxima at M (3 valleys), at A (one valley, shared by 2 bands, 0.12 eV lower), at a point near k = (0.67, −0.33, 0.19) (2 valleys, 0.21 eV lower) and at a point near k = (0.18, 0.18, 0.17) (2 valleys, 0.28 eV lower). Here k is in the reciprocal axes of the conventional cell. Valleys with a barrier of under 15 meV between them count as one.", "The highest power factor is sought among the dopings of 10¹⁷ to 10²¹ per cm³ that give the coefficient the carriers' own sign, and leave the Fermi level within 0.5 eV of the gap. At 300, 600 and 900 K it is still rising at one of those limits."]}, "run_times": {"this_property": ["r²SCAN+SOC single point with band energies, 2 runs (9 atoms, 96 k-points): 9 s (bands at 52 k-points) and 13 s (bands at 49 k-points) on 16 vCPUs (AMD EPYC).", "BoltzTraP2, band interpolation and Boltzmann transport (9 atoms, 22 bands, 61 irreducible k-points): 13 s on 4 vCPUs (AMD EPYC).", "BoltzTraP2, band interpolation and search for valleys (9 atoms, 22 bands, 61 irreducible k-points): 3 s on 4 vCPUs (AMD EPYC).", "Together these used 6.9 vCPU-minutes."]}}